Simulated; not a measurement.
{"formula": "Zn2PN3", "space_group": "Cmc2_1", "property": "surface energy and band edges", "of": {"face": "(0 0 1)", "terminations": ["half a plane of N, with 2 N at 0.35 Å beneath it as cut", "half a plane of N, with Zn2P at 1.67 Å beneath it as cut"]}, "method": {"name": "r²SCAN on a slab", "program": "dft"}, "notes": ["The cut leaves half of one plane on each side, and a face that ends in a whole plane can have very different values.", "The cut breaks 11.8 Zn–N (2.01 to 2.12 Å) and 3.9 P–N (1.70 to 1.72 Å) bonds per nm², for the two new faces together.", "The slab's two sides differ, so its energy and stress are their means, and any pair of numbers is in the order of the terminations.", "The slab is bare and stoichiometric. A learned potential (PET-OMat) chose its cut.", "The remaining notes are on the crystal's structure and ground state.", "The gap in r²SCAN is typically 20 to 30% too narrow, by our tests."], "caution": "Some of these results are doubtful; see the notes after them.", "values": {"mean_surface_energy_J_per_m2": null, "ionisation_energy_eV": null, "electron_affinity_eV": null}, "structure": {"cell": {"a": 9.329, "b": 5.448, "c": 4.931}, "sites": [["Zn", "8b", 0.1649, 0.1593, 0], ["P", "4a", 0, 0.3401, 0.4871], ["N", "4a", 0, 0.3811, 0.8335], ["N", "8b", 0.1445, 0.1958, 0.4043]], "relaxed_in": "r²SCAN", "starting_structure": "a calculated one from the Materials Project", "slab": {"atoms": 120, "thickness_A": 24.7, "surface_cell": {"a": 5.4, "b": 9.41, "gamma": 90.6}}}, "ground_state": {"method": "r²SCAN", "program": "dft", "energy_above_hull_meV_per_atom": 0, "magnetic_order": "none"}, "notes_on_the_results": {"notes": ["As cut, the slab has an electric field inside, from a polar cut or from charge that passes between its sides, and it wasn't relaxed. Another termination of this face needn't have one. Such a field tilts a slab's levels, and makes its energy depend on its thickness. So its figures are unreliable, and none is given as a value."], "on_the_method": {"known_error": "None applies, since it gives no value."}}, "run_times": {"this_property": ["The learned potential PET-OMat, first guess at the structure, which DFT may not use (12 atoms): 13 s on 4 vCPUs (Intel Xeon).", "The learned potential PET-OMat, screening and relaxations of candidate slabs, 4 runs (at most 128 atoms): from 1.9 min (1 face) to 12 min (12 faces) on 16 vCPUs, summing to 19 min.", "r²SCAN relaxation in a fixed cell, 6 runs (cell with vacuum): from 28 s (36 atoms, 12 k-points, 4 steps) to 5.0 min (72 atoms, 8 k-points, 5 steps) on 16 vCPUs (AMD EPYC), summing to 12 min.", "r²SCAN single point, 9 runs: from 5 s (12 atoms, 80 k-points) to 68 s (48 atoms, 6 k-points, cell with vacuum) on 4 vCPUs, summing to 3.7 min.", "r²SCAN single point, 11 runs: from 13 s (36 atoms, 20 k-points, cell with vacuum) to 48 min (120 atoms, 60 k-points, cell with vacuum) on 16 vCPUs, summing to 70 min.", "r²SCAN single point with band energies, 3 runs (cell with vacuum): from 1.8 min (60 atoms, 20 k-points, bands at 28 k-points) to 4.7 min (72 atoms, 15 k-points, bands at 18 k-points) on 16 vCPUs (AMD EPYC), summing to 10 min.", "r²SCAN single point with band energies, 2 runs (12 atoms, bands at 1 k-point): 7 s (48 k-points) and 9 s (64 k-points) on 4 vCPUs.", "HSE06 single point, 4 runs: from 24 s (12 atoms, 48 k-points) to 6.4 min (48 atoms, 6 k-points, cell with vacuum) on 16 vCPUs (AMD EPYC), summing to 12 min.", "Together these used 33 vCPU-hours.", "These runs were for 5 cuts of its faces together."]}}